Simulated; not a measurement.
{"formula": "C22H30N12O8Zn", "space_group": "P-1", "property": "orbital make-up of the electronic states", "method": {"name": "r²SCAN+rVV10, with Löwdin's projections of the states", "program": "our DFT code", "known_error": "In our tests on 61 crystals, our DFT code and VASP agreed within 0.05 eV on a centre and 1 point on a share nine times in ten, but another choice of orbitals often changes a share by 10 to 60% of itself, and typically moves a centre by 0.1 eV, or by 0.3 for an early metal's d and 0.7 for a metal's p."}, "notes": ["Our DFT code projects the states on free atoms' orbitals, made orthogonal by Löwdin's method, and our own script averages over energy, so counts and shares are approximate.", "A shell's centre is the mean energy of the middle 80% of its filled states, over all its element's atoms, and its marks are the means around their 10% and 90% points. Its count includes its share of the bonds, so a formally empty shell has one too.", "What a shell has below the lowest energy that is counted, as in the 2s bands of N, O and F, is left out, so its count can be short.", "In our tests against measurement (in arXiv:1505.05245 and arXiv:2007.11150), r²SCAN put the d states of Zn and Cd 1.6 to 3.2 eV too high.", "Energies are from the valence-band top, and states are counted down to −12 eV, or −17 for Zn 3d. A shell may have gaps between its marks, so its centre is a mean and needn't be a level. Weight in a distant band can pull a mark far out, and the centre too.", "The shares of the highest filled and the lowest empty state are means over any states that are degenerate with them. Those within 0.3 eV can differ, since a flatter band nearby can outweigh that state.", "The rest of the states lies in shells that aren't named, such as most elements' outer s, or in no orbital, as between the atoms. Most metals' empty p shells aren't projected on, so their neighbours' counts and shares take in part of that weight.", "The remaining notes are on the crystal's structure and ground state.", "In a crystal of molecules, the gap in r²SCAN+rVV10 was typically 35 to 45% narrower than by G₀W₀ in our tests."], "structure": {"cell": {"a": 8.295, "b": 8.636, "c": 9.464, "alpha": 79.82, "beta": 83.15, "gamma": 75.68}, "sites": [["Zn", "1a", 0, 0, 0], ["C", "2i", 0.0864, 0.3515, 0.6298], ["C", "2i", 0.1247, 0.6551, 0.9484], ["C", "2i", 0.2011, 0.2056, 0.4246], ["C", "2i", 0.2137, 0.4955, 0.9642], ["C", "2i", 0.2551, 0.7093, 0.1294], ["C", "2i", 0.3131, 0.7384, 0.4992], ["C", "2i", 0.3266, 0.4424, 0.0691], ["C", "2i", 0.3529, 0.1377, 0.3475], ["C", "2i", 0.3824, 0.307, 0.564], ["C", "2i", 0.3473, 0.5509, 0.1539], ["C", "2i", 0.4947, 0.843, 0.6228], ["O", "2i", 0.0328, 1.0008, 0.7677], ["O", "2i", 0.0601, 0.1965, 0.403], ["O", "2i", 0.2126, 0.0956, -0.0049], ["O", "2i", 0.3892, 0.3809, 0.661], ["N", "2i", 0.1447, 0.7608, 0.029], ["N", "2i", 0.2279, 0.2872, 0.5321], ["N", "2i", 0.3753, 0.9183, 0.7112], ["N", "2i", 0.3825, 0.0491, 0.2384], ["N", "2i", 0.4555, 0.9825, 0.7946], ["N", "2i", 0.4776, 0.7585, 0.5192], ["H", "2i", 0.0174, 0.0613, 0.2844], ["H", "2i", 0.0243, 0.6719, 0.4045], ["H", "2i", 0.0738, 0.4806, 0.627], ["H", "2i", 0.0338, 0.7011, 0.8689], ["H", "2i", 0.1062, 0.289, 0.739], ["H", "2i", 0.1543, 0.968, 0.7404], ["H", "2i", 0.1966, 0.4148, 0.8951], ["H", "2i", 0.2342, 0.8533, 0.4541], ["H", "2i", 0.2634, 0.0729, 0.088], ["H", "2i", 0.3081, 0.0614, 0.9246], ["H", "2i", 0.2555, 0.6941, 0.6029], ["H", "2i", 0.2697, 0.7991, 0.1906], ["H", "2i", 0.3287, 0.6507, 0.4266], ["H", "2i", 0.4, 0.3189, 0.0819], ["H", "2i", 0.4379, 0.5174, 0.2338]], "relaxed_in": "r²SCAN+rVV10", "starting_structure": "a measured one from the Crystallography Open Database"}, "values": {"filled_shells": {"Zn 3d": {"electrons_per_atom": 10.0, "centre_eV": -4.09, "lower_mark_eV": -5.4, "upper_mark_eV": -2.1}, "C 2p": {"electrons_per_atom": 2.7, "centre_eV": -5.23, "lower_mark_eV": -9.8, "upper_mark_eV": -1.4}, "O 2p": {"electrons_per_atom": 4.9, "centre_eV": -3.64, "lower_mark_eV": -7.3, "upper_mark_eV": -1.0}, "N 2p": {"electrons_per_atom": 3.4, "centre_eV": -4.47, "lower_mark_eV": -10.0, "upper_mark_eV": -0.9}, "H 1s": {"electrons_per_atom": 0.6, "centre_eV": -5.72, "lower_mark_eV": -9.5, "upper_mark_eV": -2.9}}, "shares_within_0.3_eV_of_the_valence_band_top_percent": {"N 2p": 47, "C 2p": 28, "O 2p": 21, "H 1s": 3, "the rest": 1}, "shares_within_0.3_eV_of_the_conduction_band_bottom_percent": {"C 2p": 50, "N 2p": 37, "O 2p": 8, "H 1s": 1, "the rest": 5}, "shares_of_the_highest_filled_state_percent": {"N 2p": 48, "C 2p": 31, "O 2p": 17, "H 1s": 3, "the rest": 1}, "shares_of_the_lowest_empty_state_percent": {"N 2p": 43, "C 2p": 38, "O 2p": 12, "H 1s": 2, "the rest": 4}}, "ground_state": {"method": "r²SCAN+rVV10", "program": "our DFT code", "energy_above_hull_meV_per_atom": 187, "magnetic_order": "none"}, "notes_on_the_results": {"notes": ["The remaining notes are on the crystal's structure and ground state.", "Its volume ends 6% smaller than in the measured structure from which it began. The calculation leaves out thermal and zero-point expansion."]}, "run_times": {"this_property": ["Our DFT code, r²SCAN+rVV10 single point with density of states (73 atoms, 3×3×3 k-mesh, 294-point k-mesh for the density of states): 4.8 min on 16 vCPUs (Intel Xeon)."]}}